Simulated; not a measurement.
{"material": "ZrO2 with Nd on 6.25% of the cation sites and compensating vacancies on 1.56% of the O sites, as a (111) film at +2% biaxial strain", "series": ["ZrO2 with 2 X on cation sites and 1 anion vacancy, in a cell of 32 formula units, as a (111) film at +2% strain: the element X changes", "Fluorite oxides with 2 Nd on cation sites and 1 anion vacancy, in a cell of 32 formula units, as a (111) film at +2% strain: the host changes", "ZrO2 with 2 Nd on cation sites and 1 anion vacancy, in a cell of 32 formula units, as a (111) film: the strain changes"], "method": "Plane-wave PAW DFT in our DFT code, with static nuclei, in a neutral periodic cell of 32 formula units, Zr30Nd2O63. Structures were searched with the learned potential PET-MAD, which also proposed the steps, and relaxed on r²SCAN+rVV10's forces at the k-point (¼, ¼, ¼). Values in r²SCAN, PBEsol and LDA are each relaxed again in that functional, on its own lattice, and HSE06's are single points on the r²SCAN+rVV10 structures. Energies, gaps and charges are taken on four k-points that include Γ, after a search for lower electronic states, which also tries spin in the main method, and in the others if the gap is narrow. A gap is between the last filled and the first empty level there, a defect's included. The smooth cutoff is centred at 570 eV, or 510 eV in HSE06. The film is a bulk cell with no surfaces, whose plane is held at this strain from the same composition's stress-free polar phase (positive is tensile). It can stretch and shear out of that plane. The polar phase's long axis is a, its polar and spacer layers alternate along b, and its polar axis is c. Space groups are those of the pure oxides. The starting state was tested for a plateau by relaxing its atoms further, towards 0.001 eV/Å, and then its cell if they moved, and any fall of over 0.5 meV per formula unit was kept. The reversed states and any minimum on a route weren't tested so. The cations are in one fixed quasi-random arrangement. The 4f shell of Nd is held in the core. Coordinations are Hoppe's effective ones, with their weighted bond lengths. The dopants' and vacancies' sites aren't searched again in the reversed state, so it can differ in energy. Uniform reversal is a climbing elastic band on which the rows of anions along c are held in step, as is the ions' net shift along a and b. The atoms are otherwise free. A barrier is its top over the starting state. That top wasn't tested for a second unstable direction, so a lower way may lie beside it. The polarisation is half the charge that a reversal moves along c, by Berry phases. Those phases, and the images' and the reversed state's energies, are at (¼, ¼, ¼). The steepest slope is the field along c at which the band's own path would run downhill throughout. Nothing is relaxed in a field, so it only estimates the intrinsic coercive field. Real films switch by nuclei and moving walls, at lower fields. The free path holds no atoms, and its barrier depends on the cell's size. It was searched with PET-MAD, on which its way between the saddles rests. The other methods have only the saddle that is highest in the main one.", "known_errors": ["The checks against measurements give mean differences, for r²SCAN+rVV10 unless another method is named. Our marks were set beforehand. A value's is in brackets, and changes between compositions or stresses have to be within 50% of their size, with 80% going the right way.", "The polarisation by the tetragonal route, against spontaneous ones inferred from Y-doped HfO2 films: 12% off on 3 values (mark 20%). This met our marks.", "That polarisation, against √3 times the remanent one of (111) HfO2 films with Ce, Y or Zr: 2.1 times as large on 5 values (mark 20%); the changes are 46% off; 2 of 2 go the right way. This missed our marks. A remanent value counts only the part of a film that is polar and switches.", "The steepest slope of a uniform reversal's energy against its polarisation, on the route where it's least, against the coercive fields along c of (111) HfO2 films with Ce, Y or Zr: 7.7 times as large on 5 values (mark 50%). This missed our marks. Films switch by nuclei and moving walls.", "Barriers have no measured values. Other dopants weren't checked, nor the effects of vacancies or strain.", "VASP's r²SCAN+rVV10 differs by 4% on 22 barriers (of 74 meV per formula unit on average).", "In undoped crystals, on 24 barriers (of 106 meV per formula unit on average), the differences from the RPA are 5% for r²SCAN+rVV10, 7% for r²SCAN, 5% for PBEsol, 9% for LDA and 12% for HSE06.", "The free path is searched twice, the second time harder, and the lower sound one is kept. ", "Our DFT code warns that the Berry phases' mesh is coarse, but 2×2×4 k-points changed 15 polarisations by 0.3% at most.", "Another quasi-random arrangement of the dopants changed 48 uniform barriers by 11% on average, and 37 meV per formula unit at most."], "doubts": ["Some of these results are doubtful; see the notes after them."], "starting_state": {"r²SCAN+rVV10": {"a_b_c_A": [5.335, 5.126, 5.153], "angles_deg": [91.5, 91.5, 91.4], "volume_per_cation_site_A3": 35.2, "by_element": {"Nd": {"coordination": 6.6, "bond_A": 2.368, "bader_charge_e": 2.21}, "Zr": {"coordination": 6.5, "bond_A": 2.15, "bader_charge_e": 2.69}, "O": {"coordination": 3.3, "bond_A": 2.157, "bader_charge_e": -1.35}}, "mean_anion_shifts_from_fluorite_A": {"tetragonal_along_a": 0.359, "polar_along_c": 0.246, "antipolar_along_c": 0.245}, "mean_stress_in_the_plane_GPa": 5.7}, "gap_eV": {"r²SCAN+rVV10": 3.81, "HSE06": 4.88}}, "uniform_reversal": {"by the tetragonal structure": {"motion": "The threefold oxygens go back through their fluorite sites, and the same layers end polar.", "barrier_meV_per_formula_unit": {"r²SCAN+rVV10": 27.8, "HSE06": 25.6}, "polarisation_uC_per_cm2": {"r²SCAN+rVV10": 40.9, "r²SCAN": 37.9, "PBEsol": 41.8, "LDA": 43.6}, "steepest_slope_as_a_field_there_and_back_MV_per_cm": {"r²SCAN+rVV10": [11.1, 4.3], "r²SCAN": [13.4, 3.8], "PBEsol": [12.1, 4.1], "LDA": [8.6, 5.5]}, "reversed_state's_energy_meV_per_formula_unit": {"r²SCAN+rVV10": 23.9, "r²SCAN": 22.8, "PBEsol": 20.9, "LDA": 21.2}, "r²SCAN+rVV10": {"tetragonal_minimum": "a distorted one, in which only 30% of the Hf and Zr that could have eight bonds keep them", "polarisation_normal_to_the_film_uC_per_cm2": 23.2, "anions'_mean_travel_against_the_cations_A": 0.467, "effective_charge_of_an_anion_over_that_travel_e": -1.96, "images": {"charge_switched_uC_per_cm2": [0.0, 6.5, 13.8, 21.8, 30.8, 39.6, 47.4, 50.0, 54.7, 60.8, 67.6, 75.1, 81.8], "energy_meV_per_formula_unit": [0.0, 4.2, 12.2, 15.8, 11.9, 3.8, -0.3, 4.7, 15.5, 24.7, 27.7, 26.2, 23.9], "largest_force_left_eV_per_A": 0.07}}, "top": {"r²SCAN+rVV10": {"a_b_c_A": [5.325, 5.139, 5.133], "angles_deg": [91.5, 91.8, 91.3], "volume_per_cation_site_A3": 35.08, "by_element": {"Nd": {"coordination": 6.7, "bond_A": 2.345, "bader_charge_e": 2.21}, "Zr": {"coordination": 6.2, "bond_A": 2.14, "bader_charge_e": 2.69}, "O": {"coordination": 3.2, "bond_A": 2.149, "bader_charge_e": -1.35}}, "mean_anion_shifts_from_fluorite_A": {"tetragonal_along_a": 0.326, "polar_along_c": -0.136, "antipolar_along_c": -0.125}, "mean_stress_in_the_plane_GPa": 3.6}, "gap_eV": {"r²SCAN+rVV10": 3.83, "HSE06": 4.92}}}, "with the layers changing roles": {"motion": "The spacer layers turn polar as the polar ones turn into spacers. Halfway is the Pbcn structure, or the tetragonal one where the antipolar shift vanishes.", "no_band_to_a_reversed_state": "In r²SCAN+rVV10 the reversed state relaxed to a structure nearer to the tetragonal phase. It ended 0.26 Å rms from the pure tetragonal phase, with 1 atom over 0.7 Å from its sites, and 16% of the way to the polar phase."}, "across the cation planes": {"motion": "The threefold oxygens go on through a plane of cations, by the Pbcm structure. That moves charge the opposite way to the other two routes.", "barrier_meV_per_formula_unit": {"r²SCAN+rVV10": 138.6, "r²SCAN": 149.1, "PBEsol": 139.4, "LDA": 140.9, "HSE06": 165.8}, "polarisation_uC_per_cm2": {"r²SCAN+rVV10": 70.1, "r²SCAN": 72.3, "PBEsol": 70.4, "LDA": 70.1}, "steepest_slope_as_a_field_there_and_back_MV_per_cm": {"r²SCAN+rVV10": [16.4, 14.8], "r²SCAN": [16.4, 15.3], "PBEsol": [16.5, 15.3], "LDA": [17.5, 16.2]}, "reversed_state's_energy_meV_per_formula_unit": {"r²SCAN+rVV10": -0.7, "r²SCAN": -0.8, "PBEsol": -1.7, "LDA": -1.9}, "r²SCAN+rVV10": {"polarisation_normal_to_the_film_uC_per_cm2": 39.8, "anions'_mean_travel_against_the_cations_A": 0.776, "effective_charge_of_an_anion_over_that_travel_e": -2.02, "images": {"charge_switched_uC_per_cm2": [0.0, 9.0, 20.5, 33.7, 49.7, 67.5, 87.7, 105.3, 119.9, 131.6, 140.3], "energy_meV_per_formula_unit": [0.0, 7.9, 40.1, 85.4, 123.0, 138.2, 122.1, 83.3, 37.0, 7.1, -0.7], "largest_force_left_eV_per_A": 0.08}}, "top": {"r²SCAN+rVV10": {"a_b_c_A": [5.373, 5.068, 5.104], "angles_deg": [92.7, 91.6, 91.6], "volume_per_cation_site_A3": 34.68, "by_element": {"Nd": {"coordination": 6.5, "bond_A": 2.391, "bader_charge_e": 2.21}, "Zr": {"coordination": 6.0, "bond_A": 2.138, "bader_charge_e": 2.67}, "O": {"coordination": 3.0, "bond_A": 2.134, "bader_charge_e": -1.34}}, "mean_anion_shifts_from_fluorite_A": {"tetragonal_along_a": 0.345, "polar_along_c": 0.613, "antipolar_along_c": 0.609}, "mean_stress_in_the_plane_GPa": 7.0}, "gap_eV": {"r²SCAN+rVV10": 3.84, "HSE06": 4.87}}}}, "easiest_uniform_route": {"r²SCAN+rVV10": "by the tetragonal structure", "LDA": "by the tetragonal structure", "HSE06": "by the tetragonal structure"}, "lowest_free_path_found": {"search": "PET-MAD relaxed 8 paths, towards 2 reversed states. The one that was kept, by its r²SCAN+rVV10 top, began as the route by the tetragonal structure, taken as a moving front. It has 2 high summits in PET-MAD, of which r²SCAN+rVV10 refined 1.", "barrier_meV_per_formula_unit": {"r²SCAN+rVV10": 25.0, "r²SCAN": 23.5, "PBEsol": 22.7, "LDA": 22.1, "HSE06": 22.7}, "note": "Its rows of oxygen are in step at its top, as at a saddle of uniform reversal, though a single atom can lead the motion there. That top is lower than the bands above found.", "r²SCAN+rVV10": {"barrier_eV_per_cell": 0.8, "rows_of_oxygen_at_the_top": {"under a fifth of the way": 0, "on their way": 1, "over four fifths of the way": 7}}, "top": {"r²SCAN+rVV10": {"a_b_c_A": [5.337, 5.131, 5.137], "angles_deg": [91.6, 91.6, 91.3], "volume_per_cation_site_A3": 35.14, "by_element": {"Nd": {"coordination": 6.7, "bond_A": 2.349, "bader_charge_e": 2.2}, "Zr": {"coordination": 6.3, "bond_A": 2.143, "bader_charge_e": 2.69}, "O": {"coordination": 3.2, "bond_A": 2.153, "bader_charge_e": -1.35}}, "mean_anion_shifts_from_fluorite_A": {"tetragonal_along_a": 0.336, "polar_along_c": -0.173, "antipolar_along_c": -0.161}, "mean_stress_in_the_plane_GPa": 4.1}, "gap_eV": {"r²SCAN+rVV10": 3.8, "HSE06": 4.88}}}, "changes": {"from": "ZrO2 with Nd on 6.25% of the cation sites and compensating vacancies on 1.56% of the O sites, as a (111) film at 0% biaxial strain", "the barrier to uniform reversal by the tetragonal structure, in meV per formula unit": {"r²SCAN+rVV10": -14.1, "HSE06": -12.1, "methods_agree_on_the_sign": "yes"}, "the barrier to uniform reversal across the cation planes, in meV per formula unit": {"r²SCAN+rVV10": 12.5, "r²SCAN": 12.4, "PBEsol": 11.0, "LDA": 13.1, "HSE06": 11.1, "methods_agree_on_the_sign": "yes"}, "the barrier on the lowest free path found, in meV per formula unit": {"r²SCAN+rVV10": -2.5, "r²SCAN": -2.9, "PBEsol": -2.9, "LDA": -0.4, "HSE06": -1.9, "methods_agree_on_the_sign": "too close to tell", "note": "The two paths lead to different reversed states, by different routes, which the methods can rank differently. The two paths differ in kind, as only one has its rows in step at its top."}, "the polarisation that reverses by the tetragonal structure, in μC/cm²": {"r²SCAN+rVV10": -6.1, "r²SCAN": -7.1, "PBEsol": -5.9, "LDA": -5.4, "methods_agree_on_the_sign": "yes"}, "the polarisation that reverses across the cation planes, in μC/cm²": {"r²SCAN+rVV10": 4.5, "r²SCAN": 5.0, "PBEsol": 4.4, "LDA": 4.1, "methods_agree_on_the_sign": "yes"}}, "r²SCAN+rVV10_structure_at_the_top_by_the_tetragonal_structure": {"cell_A": [[10.649, -0.094, -0.182], [-0.153, 10.276, -0.182], [-0.153, -0.094, 10.265]], "fractional_positions": {"Nd": "0.9895 0.0048 0.0237; 0.2532 0.5010 0.2776", "Zr": "0.9910 0.0047 0.5289; 0.0177 0.2416 0.2796; 0.0039 0.2587 0.7723; 0.9901 0.5096 0.0287; 0.9898 0.5028 0.5249; 0.0147 0.7480 0.2768; 0.0077 0.7454 0.7733; 0.2544 0.9970 0.2739; 0.2560 0.9957 0.7670; 0.2330 0.2370 0.0090; 0.2426 0.2372 0.5308; 0.2557 0.5053 0.7763; 0.2363 0.7466 0.0241; 0.2413 0.7377 0.5285; 0.4853 0.0099 0.0277; 0.4894 0.0064 0.5260; 0.5168 0.2424 0.2835; 0.5024 0.2554 0.7788; 0.5097 0.5125 0.0180; 0.4948 0.5090 0.5291; 0.5139 0.7449 0.2744; 0.5094 0.7566 0.7715; 0.7607 0.0055 0.2776; 0.7559 0.9988 0.7649; 0.7354 0.2409 0.0271; 0.7429 0.2384 0.5296; 0.7585 0.4976 0.2711; 0.7552 0.5017 0.7722; 0.7387 0.7481 0.0230; 0.7426 0.7388 0.5184", "O": "0.1494 0.1279 0.1553; 0.1056 0.1026 0.3981; 0.1436 0.1139 0.6486; 0.1051 0.1345 0.8925; 0.0979 0.3665 0.1266; 0.1640 0.3419 0.3884; 0.0843 0.3600 0.6253; 0.1603 0.3698 0.8769; 0.1383 0.6247 0.1415; 0.1037 0.6163 0.4048; 0.1441 0.6137 0.6526; 0.0996 0.6216 0.8989; 0.0983 0.8611 0.1416; 0.1792 0.8503 0.3770; 0.0853 0.8578 0.6241; 0.1615 0.8635 0.8774; 0.3914 0.1609 0.1436; 0.3561 0.1308 0.4039; 0.3942 0.1304 0.6540; 0.3451 0.1228 0.8988; 0.4252 0.3864 0.3773; 0.3410 0.3831 0.6400; 0.4008 0.3763 0.9091; 0.4006 0.6172 0.1456; 0.3687 0.6474 0.4103; 0.3939 0.6289 0.6548; 0.3527 0.6334 0.9011; 0.3313 0.9040 0.1129; 0.4271 0.9015 0.3577; 0.3378 0.8894 0.6185; 0.4150 0.8939 0.8663; 0.6379 0.1124 0.1502; 0.6105 0.1090 0.4015; 0.6402 0.1195 0.6502; 0.5903 0.1295 0.9026; 0.5767 0.3669 0.1369; 0.6782 0.3501 0.3760; 0.5880 0.3645 0.6337; 0.6554 0.3746 0.8863; 0.6511 0.6193 0.1458; 0.6071 0.6075 0.3950; 0.6457 0.6184 0.6452; 0.6026 0.6240 0.8915; 0.5712 0.8513 0.1128; 0.6736 0.8490 0.3641; 0.5843 0.8602 0.6199; 0.6638 0.8658 0.8728; 0.8807 0.1519 0.1538; 0.8599 0.1359 0.4026; 0.8936 0.1358 0.6472; 0.8387 0.1419 0.8902; 0.8296 0.4019 0.1120; 0.9236 0.3967 0.3633; 0.8373 0.3910 0.6240; 0.9130 0.3986 0.8697; 0.8966 0.6421 0.1439; 0.8548 0.6328 0.3942; 0.8933 0.6364 0.6413; 0.8495 0.6366 0.8941; 0.8229 0.8938 0.1261; 0.9240 0.8959 0.3670; 0.8282 0.8992 0.6053; 0.9060 0.8879 0.8490"}}, "notes_on_the_results": {"doubts": ["The free path reaches the same state as the route by the tetragonal structure over a lower top whose rows are also in step, so that band's barrier may be only an upper bound. The rest of the free path needn't be uniform, though.", "The free path's top lies at 1.23 eV a cell in PET-MAD and 0.80 in r²SCAN+rVV10, where an atom has moved 0.17 Å from the path. So the search is a poor guide here, and it wasn't tested that this saddle still joins the two states."]}, "run_times": ["tighter r²SCAN+rVV10 relaxations of the phases in our DFT code, 6 runs (95 atoms): 54 to 113 s each on 8 vCPUs (AMD EPYC 9755, Intel Xeon).", "one route's r²SCAN+rVV10 relaxations and elastic bands in our DFT code, with starts and steps from PET-MAD, 4 runs (95 atoms): 616 to 1,121 s each on 8 vCPUs (AMD EPYC 9755).", "a search for paths with PET-MAD, and its r²SCAN+rVV10 saddles in our DFT code, 2 runs (95 atoms): 962 to 1,440 s each on 16 vCPUs (AMD EPYC 9755, Intel Xeon 6975P-C).", "r²SCAN+rVV10 single points in our DFT code, with a search for lower electronic states and Bader charges (95 atoms): 1,631 s on 8 vCPUs (AMD EPYC 9755).", "the phases, bands and saddle relaxed again in r²SCAN, in our DFT code, with steps from PET-MAD (95 atoms): 2,140 s on 8 vCPUs (AMD EPYC 9755).", "tighter r²SCAN relaxations of the phases in our DFT code (95 atoms): 252 s on 8 vCPUs (AMD EPYC 9755).", "r²SCAN single points in our DFT code, with a search for lower electronic states (95 atoms): 662 s on 8 vCPUs (AMD EPYC 9755).", "the phases, bands and saddle relaxed again in PBEsol, in our DFT code, with steps from PET-MAD (95 atoms): 1,434 s on 8 vCPUs (AMD EPYC 9755).", "tighter PBEsol relaxations of the phases in our DFT code (95 atoms): 190 s on 8 vCPUs (AMD EPYC 9755).", "PBEsol single points in our DFT code, with a search for lower electronic states (95 atoms): 462 s on 8 vCPUs (AMD EPYC 9755).", "the phases, bands and saddle relaxed again in LDA, in our DFT code, with steps from PET-MAD (95 atoms): 1,168 s on 8 vCPUs (AMD EPYC 9755).", "tighter LDA relaxations of the phases in our DFT code (95 atoms): 151 s on 8 vCPUs (AMD EPYC 9755).", "LDA single points in our DFT code, with a search for lower electronic states (95 atoms): 417 s on 8 vCPUs (AMD EPYC 9755).", "HSE06 single points in our DFT code, with a search for lower electronic states, 2 runs (95 atoms): 13 to 59 s each on one H100.", "r²SCAN+rVV10 single points in our DFT code, with a search for lower electronic states and Berry phases (95 atoms): 1,587 s on 8 vCPUs (AMD EPYC 9755).", "r²SCAN single points in our DFT code, with a search for lower electronic states and Berry phases (95 atoms): 1,226 s on 8 vCPUs (AMD EPYC 9755).", "PBEsol single points in our DFT code, with a search for lower electronic states and Berry phases (95 atoms): 887 s on 8 vCPUs (AMD EPYC 9755).", "LDA single points in our DFT code, with a search for lower electronic states and Berry phases (95 atoms): 696 s on 8 vCPUs (AMD EPYC 9755)."]}